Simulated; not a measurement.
{"formula": "Sr2YTcO6", "space_group": "P2_1/c", "property": "relaxed structure and formation energy", "method": {"name": "r²SCAN", "program": "dft", "known_error": "On oxides and halides in our tests, it missed measured formation enthalpies by 0.07 eV per atom and volumes by 1% on average. Its competing phases and elements may have used any of our builds. Put on one zero, their energies agreed within 0.13 meV per atom in nine of ten, but about one magnetic run in fifty ended in another state."}, "notes": ["A learned potential took the relaxation's first steps, and DFT finished it. No distortion of lower symmetry was looked for, except any that an order of spins or orbitals brings, so the crystal may be unstable against one.", "The hull is built from a list of measured and predicted phases of these elements, in the same method. Most of those were relaxed by a learned potential and then loosely by DFT, which in a few left the potential's cell as it was.", "In our tests the cohesive energies of 22 transition metals missed by 0.4 eV per atom on average, and a compound carries its elements' errors in proportion.", "The density takes Tc's mass number as 98.", "A label such as O1 counts that element's sites, in the structure's order.", "The formation energy is relative to fcc Sr (ferromagnetic in r²SCAN, unlike the real metal; the moments lower that metal by about 8 meV per Sr atom), hcp Y (ferromagnetic in r²SCAN, unlike the real metal; the moments lower that metal by about 40 meV per Y atom), hcp Tc and O₂ molecules.", "Our list of phases has no other structure of this formula, so none was compared.", "Technetium has no stable isotope, so this crystal is radioactive.", "r²SCAN can choose the wrong magnetic order, or give one to a crystal that really has none."], "caution": "Some of these results are doubtful; see the notes after them.", "structure": {"cell": {"a": 5.8, "b": 5.836, "c": 9.978, "beta": 125.41}, "sites": [["Sr", "4e", 0.26, 0.0331, 0.7498], ["Y", "2a", 0, 0, 0], ["Tc", "2d", 0.5, 0, 0.5], ["O", "4e", 0.1932, 0.0168, 0.2683], ["O", "4e", 0.2721, 0.7057, 0.0416], ["O", "4e", 0.3427, 0.2347, 0.041]], "relaxed_in": "r²SCAN", "before_relaxation": {"source": "a calculated one from the Alexandria database", "space_group": "P2_1/c", "cell": {"a": 5.822, "b": 5.896, "c": 10.08, "beta": 124.94}, "sites": [["Sr", "4e", 0.2588, 0.0368, 0.7502], ["Y", "2a", 0, 0, 0], ["Tc", "2d", 0.5, 0, 0.5], ["O", "4e", 0.1908, 0.0205, 0.2663], ["O", "4e", 0.268, 0.6984, 0.039], ["O", "4e", 0.3461, 0.2281, 0.0417]]}}, "values": {"formation_energy_eV_per_atom": -2.876, "energy_above_hull_meV_per_atom": 0, "cohesive_energy_eV_per_atom": 5.98, "band_gap_eV": 0.08, "gap_is_direct": true, "least_direct_gap_eV": 0.08, "density_g_per_cm3": 5.53, "volume_Å3_per_atom": 13.76, "magnetic_order": "ferromagnetic", "kind_of_order_is_decided_in_this_method": false, "net_moment_μB_per_formula_unit": 2.0, "dimensions_of_bonding": 3, "is_polar": false, "nearest_neighbours_Å": {"Tc–O": 1.94, "Y–O": 2.2, "Sr–O": 2.54}, "neighbours": {"Sr": "10 O at 2.54 to 3.29 Å [2 more O at 3.45 Å]", "Y": "6 O (2 at 2.20, 2 at 2.23 and 2 at 2.25 Å) [YO₆ octahedron]", "Tc": "6 O (2 at 1.94, 2 at 1.96 and 2 at 2.00 Å) [TcO₆ octahedron]", "O1": "1 Tc at 1.94 Å, 1 Y at 2.23 Å and 4 Sr (2 at 2.54 to 2.68 and 2 at 3.25 to 3.29 Å)", "O2": "1 Tc at 2.00 Å, 1 Y at 2.20 Å and 3 Sr (1 at 2.54, 1 at 2.73 and 1 at 2.93 Å)", "O3": "1 Tc at 1.96 Å, 1 Y at 2.25 Å and 3 Sr (1 at 2.56, 1 at 2.75 and 1 at 2.91 Å)"}, "shortest_distances_of_other_pairs_Å": {"Sr–Y": 3.4, "Sr–Tc": 3.4}, "lowest_mixture_of_other_formulas": [{"formula": "Sr2TcO4", "space_group": "I4/mmm", "share_of_atoms": 0.394, "formation_energy_eV_per_atom": -2.622, "structure_is_from": "the Materials Project"}, {"formula": "Y2O3", "space_group": "Ia-3", "share_of_atoms": 0.25, "formation_energy_eV_per_atom": -3.871, "structure_is_from": "the Materials Project"}, {"formula": "Sr11Tc4O24", "space_group": "I4_1/a", "share_of_atoms": 0.244, "formation_energy_eV_per_atom": -2.546, "structure_is_by_analogy": true}, {"formula": "SrTcO4", "space_group": "I4_1/a", "share_of_atoms": 0.113, "formation_energy_eV_per_atom": -2.267, "structure_is_from": "OQMD"}], "energy_above_that_mixture_meV_per_atom": 0}, "notes_on_the_results": {"notes": ["Through its 10 O, Sr shares faces with 2 Sr, 2 Y and 2 Tc, edges with 4 Sr, 2 Y and 2 Tc, and corners with 8 Sr. Through its 6 O, Y shares faces with 4 Sr, edges with 4 Sr, and corners with 6 Tc. Through its 6 O, Tc shares faces with 4 Sr, edges with 4 Sr, and corners with 6 Y.", "The relaxed crystal is itself among the listed phases, one from Alexandria.", "The magnetic order is undecided, since the lowest states are too close to rank with confidence.", "The band gap is direct, at the zone-boundary point k = (0.5, 0.5, 0). Both edges of the gap belong to the majority spin. Here k is in the reciprocal axes of the conventional cell.", "Without a U, the gap in r²SCAN of a compound with moments on an open d shell can be several times too narrow."]}, "run_times": {"relaxation_and_ground_state": ["The learned potential PET-MAD, first guess at the structure, which DFT may not use (20 atoms): 15 s on 4 vCPUs (AMD EPYC).", "r²SCAN single point, 2 runs (20 atoms): 21 s (72 k-points, light settings) and 36 s (36 k-points, spin-polarised) on 4 vCPUs (Intel Xeon).", "r²SCAN single point, 13 runs (spin-polarised): from 7 s (20 atoms, 72 k-points, light settings) to 1.8 min (40 atoms, 180 k-points) on 16 vCPUs, summing to 7.0 min.", "r²SCAN relaxation, 2 runs (spin-polarised): 30 s (20 atoms, 150 k-points, 11 steps) and 64 s (40 atoms, 32 k-points, 6 steps) on 16 vCPUs.", "r²SCAN single point with band energies, 2 runs (20 atoms, 360 k-points, spin-polarised): 51 s (bands at 21 k-points) and 77 s (bands at 228 k-points) on 16 vCPUs (Intel Xeon).", "Together these used 2.9 vCPU-hours."]}}